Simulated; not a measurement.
{"material": "amorphous SiO₂/largely crystalline HfO₂ with an oxide layer of 75% W and 25% Nb", "family": "dipole layers between amorphous silica and largely crystalline hafnia", "design": {"dopant": "W", "codopant": "Nb", "share": 25}, "added_cations_1e14_per_cm2": {"Nb": 1.81, "W": 5.44}, "method": "Learned potentials made this structure. NEP89 quenched the two films, and PET-MAD relaxed them, and then, with every mass set to 25 u, melted the middle of the stack at 5000 K, held it at 3200 K for 4.5 ps, cooled it to 1400 K in 9 ps and then to 100 K, and relaxed it. r²SCAN at 500 eV (PAW, Γ point, dipole correction) then relaxed it for up to 12 steps, towards 0.12 eV/Å. Atoms tagged 0 stayed where the potentials put them, and those tagged 2 moved as one body. The undoped stacks' and crystalline oxides' values were calculated beforehand in the DFT code, with the same PAW files. A threshold shift is the vacuum step of a blank, which is the same stack with a layer of HfO₂, less this stack's.", "check_against_measurements": "This method missed its check: for six elements, differences between mean shifts were 0.32 V off, where 0.25 was allowed and predicting no change gives 0.44. That supports a large change's direction, and not its size. The other quantities are unchecked. No measured shift was compared for Nb. No measured shift was compared for W.", "limits": "There is no silicon channel, gate metal or fixed charge, and the layer was put at the interface by hand. The potentials have no explicit long-range electrostatics. PET-MAD's energies favour large dipoles more than r²SCAN's do, so it probably exaggerates differences between layers. The slab's free faces can set its gap. The melt's height is fixed by an assumed volume for each oxide, which the added thickness mostly repeats.", "note": "This is one small glass. Its step scatters from glass to glass by 0.6 to 1.2 V, depending on the layer, so only the mean of many is a prediction. A state's shares are as the DFT code divides it among the atoms, and another division would give other shares.", "zero_of_the_shifts": "The blank only adds HfO₂ to HfO₂, which should shift nothing, yet its vacuum step lies 0.26 ± 0.05 V from that of the stack with no layer, for an unknown cause. So the zero of these shifts is unsure by about that much, and those from the blank were mostly more negative than the measured ones. This layer's mean shift is negative from the blank and positive from the stack with no layer, so the calculation doesn't show which way it moves a threshold.", "threshold_shift_of_all_cells_V": {"mean": -0.154, "standard_error": 0.077, "cells": 127, "mean_from_the_stack_with_no_layer": 0.11}, "r2SCAN": {"vacuum_step_hafnia_less_silica_eV": -1.393, "slab_gap_eV": 2.959, "highest_filled_state_shares": {"O": 0.96, "Si": 0.0, "Hf": 0.02, "Nb": 0.0, "W": 0.01}, "lowest_empty_state_shares": {"O": 0.35, "Si": 0.0, "Hf": 0.06, "Nb": 0.0, "W": 0.58}, "threshold_shift_V": -0.534, "largest_force_left_eV_per_angstrom": 0.1, "dopants": {"Nb": {"effective_coordination_number": 4.25, "oxygen_bond_angstrom": 1.908, "share_of_its_oxygens_on_Si": 0.25, "share_of_its_oxygens_on_Hf": 0.5}, "W": {"effective_coordination_number": 4.37, "oxygen_bond_angstrom": 1.836, "share_of_its_oxygens_on_Si": 0.07, "share_of_its_oxygens_on_Hf": 0.67}}, "Si_O_Si_bridges": 46, "oxygens_on_one_Si": 4, "O_O_bonds": 0}, "structure_from_the_learned_potentials": {"cell_angstrom": [10.5, 10.5, 31.0], "elements": "O O O O Si O O Si Si Si O O Si O O O O Si Si O O O O O Si Si O Si O O O O O Si Si Si O Si Si Si Si O O O O O O Si O O O O O O O O O O Si Si Si O O Si O O Si O O O Si O O O O O Hf O O Hf O O O O Hf O O O O O O O Hf O Hf O Hf O O Hf O O Hf Hf Hf Hf O Hf Hf O O Hf O O Hf O O O O O O Hf Hf O Hf O O O O O Hf Hf Hf O O Hf O Hf O O Hf O O O O Nb O O W O O O O W O O O W O O O O O W O O O Nb W O O O O W O", "tags": "1011010000011000100100010110010101111111100011011001010111101110100100012111122221221221111122111222111211122112121221212111211212122222122112221111111111111111111111111111111", "positions_angstrom": [[1.896, 6.329, 10.875], [8.428, 9.501, 7.627], [1.161, 2.464, 9.921], [0.135, 6.102, 13.123], [6.46, 1.243, 6.151], [6.896, 3.442, 11.66], [7.334, 5.438, 5.868], [0.918, 10.482, 6.665], [5.293, 10.36, 8.396], [8.407, 6.592, 6.326], [3.147, 2.494, 6.234], [8.292, 5.264, 12.69], [7.332, 8.184, 11.307], [2.041, 4.934, 6.204], [6.105, 4.55, 8.118], [6.341, 0.931, 7.743], [5.077, 10.181, 9.962], [0.314, 2.493, 8.478], [7.405, 8.448, 8.323], [1.991, 9.812, 10.188], [0.814, 1.424, 7.387], [8.409, 8.034, 5.496], [5.873, 8.886, 7.934], [4.636, 5.15, 10.362], [0.693, 5.272, 7.072], [5.184, 10.243, 11.569], [5.325, 1.313, 11.882], [3.574, 0.929, 6.279], [9.287, 2.164, 8.871], [5.301, 2.684, 9.732], [3.861, 0.274, 7.755], [3.766, 9.924, 12.239], [2.281, 0.068, 5.767], [0.599, 9.456, 9.434], [2.459, 7.098, 12.18], [9.388, 6.246, 12.091], [8.689, 7.727, 12.068], [0.651, 6.494, 9.838], [9.015, 1.255, 10.179], [6.965, 4.432, 12.935], [2.23, 9.946, 11.786], [7.872, 6.982, 7.818], [10.147, 10.115, 5.716], [5.003, 0.852, 5.481], [6.373, 9.251, 12.074], [0.117, 8.001, 9.855], [0.218, 3.897, 7.737], [6.272, 2.177, 10.923], [1.511, 0.85, 12.168], [9.927, 5.966, 6.301], [1.153, 6.205, 8.299], [6.48, 6.858, 10.943], [7.592, 0.254, 5.49], [1.723, 8.524, 12.44], [3.555, 4.084, 8.245], [7.432, 1.172, 10.378], [4.051, 7.242, 11.864], [7.336, 9.728, 17.563], [0.772, 2.155, 11.511], [6.264, 4.364, 6.486], [5.17, 6.138, 11.507], [9.912, 10.428, 9.934], [9.907, 5.738, 10.6], [4.898, 4.13, 9.158], [9.667, 1.938, 11.507], [6.743, 2.852, 6.036], [3.355, 4.049, 6.619], [1.062, 3.385, 12.545], [0.94, 9.397, 7.869], [4.732, 4.597, 5.93], [8.635, 9.6, 6.018], [7.704, 8.751, 9.863], [4.584, 9.468, 23.704], [5.082, 0.384, 18.042], [7.815, 4.064, 17.775], [1.053, 4.053, 20.963], [5.974, 3.944, 18.465], [7.353, 0.722, 25.463], [2.055, 9.466, 23.498], [0.813, 2.469, 25.086], [7.352, 7.724, 25.475], [4.698, 5.33, 15.569], [7.352, 4.217, 25.47], [4.909, 4.222, 25.512], [4.64, 0.583, 20.015], [4.909, 7.716, 25.515], [4.588, 2.471, 23.699], [0.961, 1.016, 20.955], [3.259, 9.591, 19.832], [8.486, 4.284, 21.898], [2.837, 7.756, 21.921], [3.341, 0.687, 21.911], [6.058, 2.469, 25.092], [9.831, 9.468, 23.707], [9.355, 3.083, 16.92], [5.772, 9.127, 19.989], [7.347, 2.445, 21.267], [4.911, 0.721, 25.515], [7.304, 5.977, 23.514], [6.056, 9.468, 25.096], [4.47, 8.337, 17.791], [8.286, 7.708, 21.838], [9.774, 0.562, 19.945], [0.807, 5.969, 25.088], [2.352, 2.516, 21.314], [2.066, 9.606, 21.357], [6.33, 4.128, 20.56], [3.47, 7.719, 23.983], [6.052, 5.97, 25.096], [0.349, 6.396, 20.633], [6.061, 0.78, 21.498], [8.717, 7.72, 23.997], [10.482, 3.917, 18.288], [7.302, 9.47, 23.51], [7.135, 5.886, 21.411], [4.587, 5.971, 23.696], [10.165, 4.223, 25.517], [6.516, 1.927, 19.249], [2.106, 7.722, 25.462], [8.549, 0.564, 21.762], [9.833, 5.972, 23.702], [9.841, 4.424, 20.043], [7.171, 9.487, 21.403], [9.12, 2.518, 20.293], [3.473, 4.22, 23.98], [5.569, 7.025, 21.155], [0.244, 8.993, 20.77], [2.059, 2.471, 23.498], [5.804, 6.148, 18.677], [2.106, 4.216, 25.455], [2.242, 5.898, 21.332], [3.474, 0.719, 23.981], [8.72, 4.221, 23.995], [10.166, 0.72, 25.515], [9.835, 2.473, 23.703], [0.811, 9.466, 25.087], [10.111, 7.701, 18.306], [8.723, 0.72, 23.992], [2.106, 0.717, 25.451], [3.363, 4.297, 21.896], [4.161, 9.942, 16.485], [2.056, 5.975, 23.502], [10.164, 7.717, 25.519], [7.308, 2.475, 23.509], [7.124, 3.71, 14.356], [3.857, 3.168, 16.169], [0.535, 10.413, 18.452], [0.33, 1.684, 16.213], [0.603, 10.462, 16.65], [4.33, 8.245, 15.142], [3.608, 2.262, 19.861], [5.856, 0.333, 15.697], [8.5, 9.323, 19.832], [4.823, 7.475, 19.35], [4.01, 4.05, 17.786], [10.034, 4.079, 15.16], [2.385, 6.657, 16.421], [6.964, 0.874, 17.511], [8.477, 6.113, 19.852], [5.781, 2.695, 16.764], [2.323, 4.046, 15.138], [9.833, 9.569, 15.958], [5.614, 5.35, 12.855], [6.473, 1.939, 14.718], [7.927, 1.721, 16.001], [4.755, 2.524, 14.413], [3.3, 6.556, 19.693], [0.883, 4.523, 14.051], [9.621, 7.715, 19.92], [3.316, 1.468, 16.48], [2.169, 9.704, 16.101], [8.77, 1.305, 18.171], [2.549, 6.205, 13.587], [3.563, 6.617, 15.195], [7.227, 1.148, 13.416]]}, "structure_after_r2SCAN": {"cell_angstrom": [10.5, 10.5, 31.0], "elements": "O O O O Si O O Si Si Si O O Si O O O O Si Si O O O O O Si Si O Si O O O O O Si Si Si O Si Si Si Si O O O O O O Si O O O O O O O O O O Si Si Si O O Si O O Si O O O Si O O O O O Hf O O Hf O O O O Hf O O O O O O O Hf O Hf O Hf O O Hf O O Hf Hf Hf Hf O Hf Hf O O Hf O O Hf O O O O O O Hf Hf O Hf O O O O O Hf Hf Hf O O Hf O Hf O O Hf O O O O Nb O O W O O O O W O O O W O O O O O W O O O Nb W O O O O W O", "tags": "1011010000011000100100010110010101111111100011011001010111101110100100012111122221221221111122111222111211122112121221212111211212122222122112221111111111111111111111111111111", "positions_angstrom": [[1.897, 6.338, 10.89], [8.428, 9.501, 7.627], [1.163, 2.457, 9.921], [0.15, 6.052, 13.132], [6.46, 1.243, 6.151], [6.931, 3.397, 11.653], [7.334, 5.438, 5.868], [0.918, 10.482, 6.665], [5.293, 10.36, 8.396], [8.407, 6.592, 6.326], [3.147, 2.494, 6.234], [8.304, 5.223, 12.699], [7.338, 8.149, 11.316], [2.041, 4.934, 6.204], [6.105, 4.55, 8.118], [6.341, 0.931, 7.743], [5.075, 10.175, 9.958], [0.314, 2.493, 8.478], [7.405, 8.448, 8.323], [1.993, 9.748, 10.2], [0.814, 1.424, 7.387], [8.409, 8.034, 5.496], [5.873, 8.886, 7.934], [4.632, 5.134, 10.373], [0.693, 5.272, 7.072], [5.193, 10.222, 11.564], [5.34, 1.291, 11.873], [3.574, 0.929, 6.279], [9.287, 2.164, 8.871], [5.302, 2.681, 9.73], [3.861, 0.274, 7.755], [3.776, 9.896, 12.234], [2.281, 0.068, 5.767], [0.596, 9.434, 9.435], [2.456, 7.062, 12.223], [9.401, 6.205, 12.106], [8.695, 7.687, 12.078], [0.653, 6.484, 9.845], [9.023, 1.244, 10.173], [6.992, 4.369, 12.938], [2.235, 9.908, 11.792], [7.872, 6.982, 7.818], [10.147, 10.115, 5.716], [5.003, 0.852, 5.481], [6.377, 9.226, 12.068], [0.096, 7.981, 9.848], [0.218, 3.897, 7.737], [6.281, 2.153, 10.906], [1.517, 0.82, 12.155], [9.927, 5.966, 6.301], [1.153, 6.205, 8.299], [6.476, 6.826, 10.973], [7.592, 0.254, 5.49], [1.739, 8.499, 12.488], [3.555, 4.084, 8.245], [7.438, 1.146, 10.363], [4.055, 7.182, 11.935], [7.419, 9.608, 17.572], [0.781, 2.132, 11.509], [6.264, 4.364, 6.486], [5.177, 6.093, 11.539], [9.919, 10.418, 9.924], [9.918, 5.711, 10.607], [4.898, 4.13, 9.158], [9.675, 1.918, 11.504], [6.743, 2.852, 6.036], [3.355, 4.049, 6.619], [1.086, 3.354, 12.554], [0.94, 9.397, 7.869], [4.732, 4.597, 5.93], [8.635, 9.6, 6.018], [7.703, 8.716, 9.868], [4.687, 9.309, 23.74], [5.174, 0.263, 18.074], [7.891, 3.929, 17.793], [1.179, 3.893, 20.976], [6.062, 3.804, 18.497], [7.456, 0.563, 25.5], [2.158, 9.308, 23.534], [0.916, 2.31, 25.122], [7.455, 7.566, 25.512], [4.776, 5.223, 15.585], [7.455, 4.058, 25.506], [5.012, 4.064, 25.549], [4.748, 0.426, 20.06], [5.012, 7.558, 25.551], [4.691, 2.312, 23.735], [1.083, 0.856, 20.961], [3.362, 9.444, 19.864], [8.596, 4.134, 21.932], [2.955, 7.6, 21.958], [3.46, 0.528, 21.942], [6.161, 2.31, 25.129], [9.934, 9.309, 23.743], [9.44, 2.982, 16.927], [5.888, 8.995, 20.006], [7.457, 2.292, 21.295], [5.014, 0.562, 25.551], [7.407, 5.818, 23.551], [6.159, 9.309, 25.132], [4.56, 8.208, 17.835], [8.422, 7.551, 21.876], [9.886, 0.413, 19.966], [0.91, 5.81, 25.125], [2.469, 2.36, 21.344], [2.181, 9.446, 21.392], [6.447, 3.986, 20.595], [3.572, 7.56, 24.02], [6.155, 5.811, 25.132], [0.47, 6.241, 20.676], [6.186, 0.621, 21.531], [8.82, 7.562, 24.033], [10.568, 3.768, 18.319], [7.405, 9.311, 23.547], [7.254, 5.737, 21.448], [4.69, 5.812, 23.732], [10.268, 4.064, 25.553], [6.618, 1.785, 19.276], [2.209, 7.563, 25.498], [8.659, 0.396, 21.786], [9.936, 5.814, 23.739], [9.961, 4.268, 20.085], [7.284, 9.32, 21.438], [9.241, 2.362, 20.343], [3.576, 4.061, 24.017], [5.717, 6.913, 21.187], [0.361, 8.842, 20.798], [2.162, 2.312, 23.534], [5.933, 6.016, 18.695], [2.209, 4.057, 25.491], [2.364, 5.743, 21.361], [3.577, 0.56, 24.017], [8.823, 4.062, 24.032], [10.269, 0.562, 25.552], [9.938, 2.314, 23.739], [0.914, 9.308, 25.124], [10.245, 7.536, 18.353], [8.826, 0.561, 24.029], [2.209, 0.558, 25.488], [3.476, 4.14, 21.932], [4.26, 9.825, 16.514], [2.159, 5.816, 23.538], [10.266, 7.558, 25.556], [7.411, 2.316, 23.545], [7.165, 3.617, 14.347], [3.917, 3.063, 16.202], [0.616, 10.265, 18.459], [0.399, 1.572, 16.228], [0.691, 10.349, 16.654], [4.42, 8.118, 15.186], [3.737, 2.117, 19.903], [5.938, 0.229, 15.723], [8.608, 9.152, 19.85], [4.948, 7.338, 19.373], [4.091, 3.936, 17.822], [10.117, 4.019, 15.182], [2.489, 6.536, 16.481], [7.059, 0.756, 17.53], [8.594, 5.965, 19.883], [5.854, 2.584, 16.781], [2.402, 3.962, 15.129], [9.943, 9.441, 15.943], [5.627, 5.27, 12.866], [6.534, 1.853, 14.74], [8.008, 1.616, 16.01], [4.809, 2.388, 14.445], [3.438, 6.399, 19.732], [0.952, 4.486, 14.063], [9.74, 7.558, 19.963], [3.395, 1.364, 16.53], [2.269, 9.601, 16.114], [8.857, 1.186, 18.186], [2.54, 6.143, 13.624], [3.629, 6.5, 15.22], [7.251, 1.046, 13.428]]}, "run_times": ["melt and quench of 2 cells with the learned potential PET-MAD, 64 runs (175 atoms): 2,221 to 6,387 s each on 4 vCPUs (AMD EPYC, Intel Xeon).", "r²SCAN relaxation, 128 runs (175 atoms): 112 to 1,471 s each on 16 vCPUs (AMD EPYC, Intel Xeon).", "HSE06 single point, 4 runs (175 atoms): 628 to 1,194 s each on 16 vCPUs (AMD EPYC, Intel Xeon)."]}